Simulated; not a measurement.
{"formula": "SrAg3Sb2", "space_group": "C2/m", "property": "band gap", "method": {"name": "HSE06, without phonons or spin–orbit coupling, but for the values that name the coupling", "program": "dft", "known_error": "In our tests HSE06 closed several narrow gaps, of up to 0.3 eV, and an optical one of 0.75 eV. A zero can also be false where the real crystal has a lower symmetry."}, "values": {"band_gap_eV": 0.0, "band_gap_with_spin_orbit_eV": 0.0}, "structure": {"cell": {"a": 17.401, "b": 4.552, "c": 8.172, "beta": 115.38}, "sites": [["Sr", "4i", 0.1402, 0, 0.0631], ["Ag", "4i", 0.0537, 0, 0.4062], ["Ag", "4i", 0.3054, 0, 0.5346], ["Ag", "4i", 0.4042, 0, 0.3347], ["Sb", "4i", 0.2047, 0, 0.7253], ["Sb", "4i", 0.4786, 0, 0.8076]], "relaxed_in": "r²SCAN+rVV10", "starting_structure": "a calculated one from the Alexandria database"}, "ground_state": {"method": "r²SCAN+rVV10", "program": "dft", "energy_above_hull_meV_per_atom": 36, "band_gap_eV": 0.0, "band_gap_with_spin_orbit_eV": 0.0, "magnetic_order": "none"}, "notes_on_the_results": {"notes": ["When HSE06 is made self-consistent with spin–orbit coupling, there is still no gap."]}, "run_times": {"this_property": ["HSE06 single point with band energies (12 atoms, 48 k-points, bands at 9 k-points): 31 s on 16 vCPUs (Intel Xeon).", "r²SCAN+SOC single point with band energies (12 atoms, 108 k-points, with a search for the band edges over many further k-points): 80 s on 16 vCPUs (Intel Xeon).", "HSE06+SOC single point with band energies (12 atoms, 48 k-points, bands at 4 k-points): 5.6 min on 32 vCPUs (Intel Xeon).", "r²SCAN single point (12 atoms, 36 k-points): 10 s on 4 vCPUs (Intel Xeon).", "r²SCAN single point (12 atoms, 384 k-points): 19 s on 16 vCPUs (Intel Xeon).", "r²SCAN single point with band energies (12 atoms, 160 k-points, bands at 239 k-points): 31 s on 16 vCPUs (Intel Xeon).", "Together these used 3.7 vCPU-hours."]}}